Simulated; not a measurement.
{"series": "H as an interstitial, at charge -1, at the grain boundaries of Si (diamond)", "what_changes": "the boundary", "about": "These values are gathered from the members' own records, and the series may have further members that aren't given here. A pair of members is compared in the methods that have both. The methods disagree on it if two put it in opposite orders, each by more than any stated margin, and it's otherwise too close to tell if one is within that margin. Signs are counted likewise. A percentage is null where the mean size is within the margin. Agreement between methods doesn't show that they're right.", "quantities": [{"quantity": "segregation energy, in eV: the guest's lowest form at the boundary less its lowest in the bulk, so negative where it's bound", "methods_and_checks": ["r²SCAN relaxations, from a learned potential's search, with the other methods as single points on those structures, scaled to their own lattices. They're at 0 K, with one guest in a small periodic cell. DD-PBE0 is the dielectric-dependent hybrid, with 8.5% of exact exchange, from r²SCAN's ε∞ of the crystal. A guest is kept to its named sort of site, in the bulk too, though it may prefer another. In our tests on 11 cases in semiconductors, twice the area moved the lowest segregation energy by 0.02 eV on average (5% of the mean size, and at most 0.15 eV). Harder searches on other potentials found a form over 0.05 eV lower, in the bulk or at the boundary, in none of 20 random cases. Too few measurements could be compared to pass or fail our segregation energies in semiconductors. The mean error of r²SCAN was 0.62 eV for 3 enthalpies in polycrystalline Si (52% of their size, with all of ours too weakly bound). The median of three of our higher-energy boundaries stood for a polycrystal."], "members": [{"member": "Σ3 (111)[1-10] symmetric tilt boundary", "r²SCAN": -0.19, "HSE06": -0.19, "DD-PBE0": -0.17, "PBEsol": -0.15}, {"member": "Σ9 (221)[1-10] symmetric tilt boundary", "note": "The copies in a grain's middle span 0.16 eV, so it's unlike the perfect crystal, and the zero is rough.", "r²SCAN": -0.26, "HSE06": -0.22, "DD-PBE0": -0.19, "PBEsol": -0.14}, {"member": "Σ3 (112)[1-10] symmetric tilt boundary", "r²SCAN": -0.75, "HSE06": -0.69, "DD-PBE0": -0.63, "PBEsol": -0.47}], "agreement": {"margin": 0.05, "all methods": {"on_each_member's_sign": {"agree": 3, "disagree": 0}, "on_each_pair's_order": {"agree": 2, "disagree": 0, "too_close_to_tell": 1}}, "HSE06 against r²SCAN": {"on_each_member's_sign": {"agree": 3, "disagree": 0}, "on_each_pair's_order": {"agree": 2, "disagree": 0, "too_close_to_tell": 1}, "mean_difference": 0.0333, "mean_absolute_difference_as_percent_of_the_mean_size": 8.3, "mean_absolute_difference_in_changes_between_members_as_percent_of_their_mean_size": 10.7}, "DD-PBE0 against r²SCAN": {"on_each_member's_sign": {"agree": 3, "disagree": 0}, "on_each_pair's_order": {"agree": 2, "disagree": 0, "too_close_to_tell": 1}, "mean_difference": 0.07, "mean_absolute_difference_as_percent_of_the_mean_size": 17.5, "mean_absolute_difference_in_changes_between_members_as_percent_of_their_mean_size": 17.9}, "PBEsol against r²SCAN": {"on_each_member's_sign": {"agree": 3, "disagree": 0}, "on_each_pair's_order": {"agree": 2, "disagree": 0, "too_close_to_tell": 1}, "mean_difference": 0.147, "mean_absolute_difference_as_percent_of_the_mean_size": 36.7, "mean_absolute_difference_in_changes_between_members_as_percent_of_their_mean_size": 42.9}}}]}